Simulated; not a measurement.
{"formula": "ZnInGaO4", "space_group": "R3m", "property": "point defect", "of": {"defect": "Li on In's site"}, "method": {"name": "HSE06 supercell at one k-point, with the atoms relaxed from where r²SCAN left them after a search in PBEsol, and corrected for its size, with r²SCAN's changes of energy in a larger supercell of 175 atoms", "program": "VASP 6.6.1, with our DFT code for the band gap and the permittivities, and pydefect 0.10.1 for the correction", "known_error": "This sort of defect wasn't checked systematically, but donors' levels deeper than 0.1 eV were 0.3 eV from measured ones on average, and anion vacancies' 0.5 eV; it binds localised holes less deeply than our study in r²SCAN, by up to 2 eV in the widest gaps; those tests had no larger supercell and no relaxation in the hybrid. This method failed a later check on impurities of many sorts, though it would have passed without the cases in Ge. It missed 11 of 52 measured levels, and we allowed at most a fifth. With each missed one put at a band edge, it was off by 17% of the gap on average, and a guess of mid-gap by 24%. That leaves out 54 more, which it hadn't settled or hadn't been run for. Of the 33 in hosts other than Ge it missed 2, and was off by 9%, against that guess's 24%."}, "notes": ["Charges from +2 to −2 were calculated, in a supercell of 63 atoms whose images lie 9.9 Å apart. There, at one mean-value k-point, away from Γ, VASP relaxed 31 defect structures with PBEsol, and then, with r²SCAN, the best at each charge that the defect held. A relaxation stops, often at its first step in the second functional, once it is predicted to gain under 4 meV more in the first or 8 meV in the second, and that gain is counted. One that runs out of steps may have up to 50 meV left. The size correction (after Kumagai and Oba) uses a static permittivity of 9.4 to 13.0 by axis.", "This Li has no valence electron left to give once the defect's charge is −2, so at +2 the further holes are on the host's atoms. Only the nearest neighbours are listed, so longer bonds may be left out.", "The remaining notes are on the crystal's structure and ground state.", "The gap of an oxide of Zn, Cd, In or tetravalent Sn in r²SCAN is often half the real one."], "caution": "Some of these results are doubtful; see the notes after them.", "structure": {"cell": {"a": 3.311, "c": 25.764}, "sites": [["Zn", "3a", 0, 0, 0], ["In", "3a", 0, 0, 0.2157], ["Ga", "3a", 0, 0, 0.4316], ["O", "3a", 0, 0, 0.0977], ["O", "3a", 0, 0, 0.3553], ["O", "3a", 0, 0, 0.5074], ["O", "3a", 0, 0, 0.9235]], "relaxed_in": "r²SCAN", "starting_structure": "a calculated one from the Materials Project"}, "values": {"host_band_gap_eV": 3.04, "stable_charges": null, "transition_levels": [{"charges": "+2/+1", "above_valence_band_eV": 0.61, "below_conduction_band_eV": 2.43}, {"charges": "+1/-1", "above_valence_band_eV": null, "below_conduction_band_eV": null}, {"charges": "-1/-2", "above_valence_band_eV": 1.15, "below_conduction_band_eV": 1.89}]}, "ground_state": {"method": "r²SCAN", "program": "our DFT code", "energy_above_hull_meV_per_atom": 22, "magnetic_order": "none"}, "notes_on_the_results": {"notes": ["VASP then relaxed the perfect cell and six of the defect's structures in HSE06, on the same lattice. The perfect cell's atoms moved by up to 0.02 Å, which gained 0.02 eV, and the defect's structures were given the same moves beforehand. The valence-band top is the perfect cell's highest level, moved by r²SCAN's step from its k-point to the true top. The gap of 3.04 eV is HSE06's by our DFT code on r²SCAN's structure, plus the 0.03 eV by which relaxing widened it at the cell's k-point.", "The study in r²SCAN has these doubts. The closed shell at a charge of 0 came out unstable beside a stable open one, from whose structure it wasn't started. So a lower form or spin of it may have been missed, and its energy and levels aren't settled. By this method a hole also traps itself in the perfect crystal, by perhaps 0.25 eV, so no more than the rest of its depth binds it to the defect. The hybrid started only from its structures, so a level beside a charge of 0 isn't settled here either.", "With r²SCAN, VASP also relaxed the states that are stable or nearly so in a larger supercell, of 175 atoms whose images lie 12.8 Å apart, and corrected them likewise. That changed their energies by −0.13 eV at +1, −0.13 eV at 0, +0.02 eV at −1 and +0.02 eV at −2. HSE06 wasn't run in that cell, and its energies at those charges are given the same changes.", "As the Fermi level rises through the gap, the defect's charge seems to go from +2 to +1, then −1, then −2. (+2/+1) lies 0.61 eV above the valence-band top and 2.43 eV below the conduction-band bottom. (+1/−1) isn't settled, and came out 1.07 eV above the valence-band top and 1.97 eV below the conduction-band bottom. It takes more than one electron at once (negative U), and there the charge 0 lies 0.17 eV higher. (−1/−2) lies 1.15 eV above the valence-band top and 1.89 eV below the conduction-band bottom.", "Counting from the valence-band top, the study from r²SCAN's energies, in HSE06's gap of 3.01 eV on r²SCAN's structure, has (+1/−1) unsettled at 0.81 eV; (−1/−2) at 1.27 eV. That study's energy at a charge of −1 isn't plain r²SCAN's, whose self-interaction tends to spread a carrier. The trapped hole's energy is taken from its orbital, as calculated in the same structure without that carrier. Not all of that study's levels are settled.", "At a charge of −2, it has 6 O at 2.21 to 2.32 Å, where In had 6 O at 2.18 Å. At a charge of −1, with one unpaired electron and 83% of the atoms' spin on one O, it has 5 O at 1.98 to 2.39 Å, where In had 6 O at 2.18 Å (of which 1 O is now 2.75 Å away), and lies 0.3 Å off the site. At a charge of +1, with one unpaired electron and 95% of the atoms' spin on two O, it has 6 O at 1.93 to 2.36 Å, where In had 6 O at 2.18 Å, and lies 0.5 Å off the site, and 2 O atoms have moved 1.0 to 1.1 Å off their sites, and two O have formed a bond of 1.31 Å. At a charge of +2, it has 4 O at 1.84 to 1.93 Å, where In had 6 O at 2.18 Å (of which 2 O are now 2.70 to 2.73 Å away), and lies 0.8 Å off the site, and one O atom has moved 1.7 Å towards the defect's site, and two O have formed a bond of 1.43 Å.", "The defect's own relaxation in HSE06 gained 1.71 eV at +2, 0.14 eV at +1, 0.07 eV at 0, 0.36 eV at −1 and 0.03 eV at −2. With self-interaction taken out, the study in r²SCAN traps a hole 1.27 eV from the valence-band top, at a charge of −1. Methods can differ by half an eV or more on such a carrier, even on one structure.", "The following capture's numbers are only for information, and aren't settled, since one of its two states isn't counted as stable. At a charge of +1 the defect can capture an electron from the conduction-band bottom, which frees 1.80 eV. The atoms then move, by 3.3 amu^½ Å in mass-weighted distance, and give 1.61 eV to phonons, so the emission peaks at 0.19 eV. Of that relaxation, 0.34 eV is the correction for the cell's size, mostly for the ions' polarisation beyond it. The motion and its forces are only those within the cell. By the forces that set off that motion, the phonons' mean energy is 100 meV, and so the Huang–Rhys factor is 16. That makes the band 0.95 eV wide at half its height in the cold, and 0.97 eV at 300 K. The two states' parabolas cross 0.01 eV up, which is the classical barrier to capture without light. Any error in HSE06's gap passes into these energies. This capture is at the level (+1/0), 1.24 eV above the valence-band top and 1.80 eV below the conduction-band bottom. That isn't among the levels above, since the state at a charge of 0 misses being stable by 0.17 eV where it comes nearest. In that state, it has 6 O at 2.04 to 2.41 Å, where In had 6 O at 2.18 Å, and 2 O atoms have moved 0.9 to 1.0 Å off their sites, and two O have formed a bond of 1.50 Å.", "The larger supercell lowers the level (+2/+1) by 0.13 eV, or 4% of the gap. That move may be false, since the charge +2 wasn't run there and got no change. HSE06 often makes so wide a gap too narrow, by a few tenths of an eV or, in the widest, by over 2 eV, so levels may lie further from one edge or both than is given, and one just inside the true gap may be missed.", "This defect has no settled list of stable charges in r²SCAN, HSE06 or DD-RSH-CAM, so the functionals aren't compared on those, or on whether it has donor or acceptor levels. Of the levels that can be compared, (−1/−2) differs most: r²SCAN, HSE06 and DD-RSH-CAM put it 42%, 38% and 57% of the way up their gaps, and differ by 19% of the gap. Levels that aren't settled in r²SCAN, HSE06 or DD-RSH-CAM are left out of this comparison, and the functionals may differ more on those. These results aren't independent: each hybrid starts from r²SCAN's structures and spins and tries no other charge, and r²SCAN takes HSE06's band edges.", "Across a series of dopants on In's site in this crystal, r²SCAN, HSE06 and DD-RSH-CAM only partly agree on the trend of the levels that all three give as values. Among 10 dopants, 23 pairs of those levels have the same charges and lie at least 5% of the gap apart in some functional, and all three put 18 of these pairs in the same order. That leaves out any level that one of them doesn't settle, on which they may agree less. On whether a dopant can turn positive, negative, both or neither anywhere in the gap, they agree for 10 of the 11 whose stable charges all three give."]}, "run_times": {"this_property": ["Our DFT code, r²SCAN single point (7 atoms, 121 k-points): 4 s on 4 vCPUs (AMD EPYC).", "Our DFT code, HSE06 single point with band energies (7 atoms, 121 k-points, bands at 3 k-points): 31 s on 16 vCPUs (AMD EPYC).", "Our DFT code, r²SCAN single point with band energies (7 atoms, 432 k-points, bands at 4 k-points): 5 s on 4 vCPUs (AMD EPYC).", "Our DFT code, r²SCAN DFPT Γ-point phonons, permittivity and Born charges with their ground state (7 atoms, 256 k-points, further k-points of its own for the field's response): 15 s on 16 vCPUs (AMD EPYC).", "pydefect, finite-size charge corrections, 42 runs: 1 to 4 s each on 4 vCPUs, summing to 87 s.", "Its runs, timed or not, include those on the perfect crystal, and the semilocal search for the defect's structures."]}}